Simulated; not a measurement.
{"formula": "CaLa2FeO6", "space_group": "C2/m", "property": "lattice thermal conductivity", "of": {"temperature_K": 300}, "method": {"name": "harmonic phonons by finite displacements in r²SCAN+U", "program": "Our DFT code for the forces and phonopy 4.13 for the interpolation, with our own scripts for the force constants and sums", "known_error": "In our tests of r²SCAN, 11 of 136 crystals with a measured structure had an imaginary mode, and in 7 crystals whose lowest mode was at 20i to 73i cm⁻¹, VASP's lay within 9 cm⁻¹ of it."}, "notes": ["Its magnetic state has less symmetry than its space group, as has any distortion that comes with it, which can split modes, and where it makes two kinds of one named point, the softer is listed.", "Wavevectors q are in the reciprocal axes of the conventional cell.", "The remaining notes are on the crystal's structure and ground state.", "In our tests on oxides, the gap in r²SCAN with a U missed measured ones by 0.5 eV on average, and was about as often too wide as too narrow.", "r²SCAN+U can choose the wrong magnetic order, or give one to a crystal that really has none."], "caution": "Some of these results are doubtful; see the notes after them.", "structure": {"cell": {"a": 9.909, "b": 5.538, "c": 5.704, "beta": 121.24}, "sites": [["Ca", "2a", 0, 0, 0], ["La", "4i", 0.2426, 0, 0.7312], ["Fe", "2d", 0, 0.5, 0.5], ["O", "4i", 0.2621, 0, 0.1514], ["O", "8j", 0.0621, 0.2654, 0.3408]], "relaxed_in": "r²SCAN+U (U = 2.5 eV on Fe)", "starting_structure": "a calculated one from the Materials Project"}, "values": {"conductivity_W_per_m_K": null}, "ground_state": {"method": "r²SCAN+U", "program": "our DFT code", "energy_above_hull_meV_per_atom": 71, "magnetic_order": "antiferromagnetic"}, "notes_on_the_results": {"notes": ["No conductivity was calculated, since the Boltzmann equation needs every phonon to be real.", "There are imaginary modes at 3 of the 8 wavevectors that were calculated. The lowest calculated mode is 78i cm⁻¹ at the zone-boundary point q = (1, 0, 0). It has 55% of its kinetic energy on La and 45% on O, and moves the atoms mostly along b. O moves furthest. So the crystal would distort at 0 K, unless zero-point motion prevents it. Heat can make such a structure stable, which harmonic phonons can't show.", "The remaining notes are on the crystal's structure and ground state.", "The crystal's relaxation began in space group P-1 with 10 atoms in the primitive cell, and ended within 0.03 Å of the higher symmetry of space group C2/m."]}, "run_times": {"this_property": ["Our DFT code, r²SCAN+U single point, 151 runs (spin-polarised): from 13 s (20 atoms, 96 k-points) to 2.6 min (40 atoms, 48 k-points) on 16 vCPUs, summing to 2.2 h.", "Our DFT code, PBEsol+U single point, 4 runs (20 atoms, spin-polarised): from 17 s (24 k-points, light settings) to 25 s (36 k-points) on 4 vCPUs (Intel Xeon), summing to 80 s.", "Our DFT code, PBEsol+U single point (20 atoms, 150 k-points, spin-polarised): 36 s on 16 vCPUs (Intel Xeon).", "Our DFT code, PBEsol+U search for the lowest filling of the orbitals, 2 runs (20 atoms, 12 k-points, spin-polarised, light settings): 15 to 25 s each on 4 vCPUs (Intel Xeon).", "Our DFT code, PBEsol+U relaxation (20 atoms, 72 k-points, spin-polarised, 6 steps): 29 s on 16 vCPUs (Intel Xeon).", "Our DFT code, PBEsol+U single point with band energies, 2 runs (20 atoms, 150 k-points, spin-polarised): 40 s (bands at 51 k-points) and 50 s (bands at 276 k-points) on 16 vCPUs (Intel Xeon).", "Our DFT code, PBEsol+U DFPT permittivity and Born charges with their ground state (20 atoms, 90 k-points, further k-points of its own for the field's response, spin-polarised): 2.1 min on 16 vCPUs (Intel Xeon).", "phonopy, phonon spectrum and thermal properties from given force constants (10 atoms): 6 s on 4 vCPUs (AMD EPYC).", "phonopy, phonon density of states from given force constants (10 atoms): 4 s on 4 vCPUs (AMD EPYC).", "Together these used 37 vCPU-hours."]}}